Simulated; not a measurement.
{"series": "on bare cubic TaN(100), distorted: first HfL₄ dissociates at its bond to L; and in this step the fragment gives L to the face", "what_changes": "the ligand L", "about": "These values are gathered from the members' own records, and the series may have further members that aren't given here. A pair of members is compared in the methods that have both. The methods disagree on it if two put it in opposite orders, each by more than any stated margin, and it's otherwise too close to tell if one is within that margin. Signs are counted likewise. A percentage is null where the mean size is within the margin. Agreement between methods doesn't show that they're right.", "quantities": [{"quantity": "the barrier from the lowest earlier minimum on the surface to the saddle, in eV", "methods_and_checks": ["Plane-wave PAW DFT on slabs in the DFT code, with no zero-point terms. A learned potential proposed the structures, r²SCAN+rVV10 converged them, and any other method is a single point on those. This sort of step hasn't been checked against measurements. Where 17 of our saddles' energies from the gas were set against experiments, mostly for small molecules on silicon and metals, r²SCAN+rVV10 was off by 0.38 eV on average (70% of their mean size), and too low in 16. On the same structures the error was 0.30 eV (55%) in rev-vdW-DF2, 0.28 eV (51%) in RPBE. RPBE has no dispersion term, so can put a state that dispersion binds, as it does a large adsorbed molecule, far too high. The methods' agreement is therefore also counted without it."], "members": [{"member": "Cl", "note": "Its own record lists a doubt. The program warned of one of its states in rev-vdW-DF2 and RPBE.", "r²SCAN+rVV10": 0.61, "rev-vdW-DF2": 0.51, "RPBE": 0.56}, {"member": "NMe₂", "note": "Its own record lists a doubt. The program warned of one of its states in rev-vdW-DF2 and RPBE.", "r²SCAN+rVV10": 1.4, "rev-vdW-DF2": 1.29, "RPBE": 1.12}], "agreement": {"margin": 0.03, "all methods but RPBE": {"on_each_member's_sign": {"agree": 2, "disagree": 0}, "on_each_pair's_order": {"agree": 1, "disagree": 0}}, "all methods": {"on_each_member's_sign": {"agree": 2, "disagree": 0}, "on_each_pair's_order": {"agree": 1, "disagree": 0}}, "rev-vdW-DF2 against r²SCAN+rVV10": {"on_each_member's_sign": {"agree": 2, "disagree": 0}, "on_each_pair's_order": {"agree": 1, "disagree": 0}, "mean_difference": -0.105, "mean_absolute_difference_as_percent_of_the_mean_size": 10.4, "mean_absolute_difference_in_changes_between_members_as_percent_of_their_mean_size": 1.3}, "RPBE against r²SCAN+rVV10": {"on_each_member's_sign": {"agree": 2, "disagree": 0}, "on_each_pair's_order": {"agree": 1, "disagree": 0}, "mean_difference": -0.165, "mean_absolute_difference_as_percent_of_the_mean_size": 16.4, "mean_absolute_difference_in_changes_between_members_as_percent_of_their_mean_size": 29.1}}}, {"quantity": "the largest rise on the whole way from the reactants to the products, any desorption included, in eV", "methods_and_checks": ["Plane-wave PAW DFT on slabs in the DFT code, with no zero-point terms. A learned potential proposed the structures, r²SCAN+rVV10 converged them, and any other method is a single point on those. This sort of step hasn't been checked against measurements. Where 17 of our saddles' energies from the gas were set against experiments, mostly for small molecules on silicon and metals, r²SCAN+rVV10 was off by 0.38 eV on average (70% of their mean size), and too low in 16. On the same structures the error was 0.30 eV (55%) in rev-vdW-DF2, 0.28 eV (51%) in RPBE. RPBE has no dispersion term, so can put a state that dispersion binds, as it does a large adsorbed molecule, far too high. The methods' agreement is therefore also counted without it."], "members": [{"member": "Cl", "note": "Its own record lists a doubt. The program warned of one of its states in rev-vdW-DF2 and RPBE.", "r²SCAN+rVV10": 0.61, "rev-vdW-DF2": 0.51, "RPBE": 0.56}, {"member": "NMe₂", "note": "Its own record lists a doubt. The program warned of one of its states in rev-vdW-DF2 and RPBE.", "r²SCAN+rVV10": 1.4, "rev-vdW-DF2": 1.29, "RPBE": 1.12}], "agreement": {"margin": 0.03, "all methods but RPBE": {"on_each_member's_sign": {"agree": 2, "disagree": 0}, "on_each_pair's_order": {"agree": 1, "disagree": 0}}, "all methods": {"on_each_member's_sign": {"agree": 2, "disagree": 0}, "on_each_pair's_order": {"agree": 1, "disagree": 0}}, "rev-vdW-DF2 against r²SCAN+rVV10": {"on_each_member's_sign": {"agree": 2, "disagree": 0}, "on_each_pair's_order": {"agree": 1, "disagree": 0}, "mean_difference": -0.105, "mean_absolute_difference_as_percent_of_the_mean_size": 10.4, "mean_absolute_difference_in_changes_between_members_as_percent_of_their_mean_size": 1.3}, "RPBE against r²SCAN+rVV10": {"on_each_member's_sign": {"agree": 2, "disagree": 0}, "on_each_pair's_order": {"agree": 1, "disagree": 0}, "mean_difference": -0.165, "mean_absolute_difference_as_percent_of_the_mean_size": 16.4, "mean_absolute_difference_in_changes_between_members_as_percent_of_their_mean_size": 29.1}}}, {"quantity": "the reaction energy, in eV", "methods_and_checks": ["Plane-wave PAW DFT on slabs in the DFT code, with no zero-point terms. A learned potential proposed the structures, r²SCAN+rVV10 converged them, and any other method is a single point on those. This sort of step hasn't been checked against measurements. Where 17 of our saddles' energies from the gas were set against experiments, mostly for small molecules on silicon and metals, r²SCAN+rVV10 was off by 0.38 eV on average (70% of their mean size), and too low in 16. On the same structures the error was 0.30 eV (55%) in rev-vdW-DF2, 0.28 eV (51%) in RPBE. RPBE has no dispersion term, so can put a state that dispersion binds, as it does a large adsorbed molecule, far too high. The methods' agreement is therefore also counted without it."], "members": [{"member": "Cl", "note": "Its own record lists a doubt. The program warned of one of its states in rev-vdW-DF2 and RPBE.", "r²SCAN+rVV10": 0.23, "rev-vdW-DF2": 0.19, "RPBE": 0.22}, {"member": "NMe₂", "note": "Its own record lists a doubt. The program warned of one of its states in rev-vdW-DF2 and RPBE.", "r²SCAN+rVV10": 0.76, "rev-vdW-DF2": 0.67, "RPBE": 0.31}], "agreement": {"margin": 0.03, "all methods but RPBE": {"on_each_member's_sign": {"agree": 2, "disagree": 0}, "on_each_pair's_order": {"agree": 1, "disagree": 0}}, "all methods": {"on_each_member's_sign": {"agree": 2, "disagree": 0}, "on_each_pair's_order": {"agree": 1, "disagree": 0}}, "rev-vdW-DF2 against r²SCAN+rVV10": {"on_each_member's_sign": {"agree": 2, "disagree": 0}, "on_each_pair's_order": {"agree": 1, "disagree": 0}, "mean_difference": -0.065, "mean_absolute_difference_as_percent_of_the_mean_size": 13.1, "mean_absolute_difference_in_changes_between_members_as_percent_of_their_mean_size": 9.4}, "RPBE against r²SCAN+rVV10": {"on_each_member's_sign": {"agree": 2, "disagree": 0}, "on_each_pair's_order": {"agree": 1, "disagree": 0}, "mean_difference": -0.23, "mean_absolute_difference_as_percent_of_the_mean_size": 46.5, "mean_absolute_difference_in_changes_between_members_as_percent_of_their_mean_size": 83.0}}}]}